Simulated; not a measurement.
{"formula": "C7H14F3O3STe2", "space_group": "P-1", "property": "Bader charges", "method": {"name": "r²SCAN+rVV10, with Bader's analysis of the density", "program": "our DFT code", "known_error": "In our tests on over 100 crystals, our DFT code's and VASP's mean charges of an element differed by 0.01 e in the median, and by about 0.3 e at most, in perchlorates, where our DFT code's match a calculation with all the electrons."}, "notes": ["Sites are numbered by element in the order of the structure's list, and are given only where an element's atoms differ by 0.05 e or more.", "A Bader charge is not an oxidation state: in a salt it's usually smaller, and in an alloy it also counts how the atoms share the space.", "Our own script averages the atoms' charges, and gives any maximum of the density on a bond between two like atoms of a non-metal or metalloid to those atoms.", "The values leave out spin–orbit coupling.", "The remaining notes are on the crystal's structure and ground state.", "Without spin–orbit coupling, a narrow gap in r²SCAN+rVV10 of a compound of Sb, Te, Hg or Tl can be too wide as well as too narrow."], "structure": {"cell": {"a": 7.663, "b": 8.257, "c": 11.318, "alpha": 81.22, "beta": 88.55, "gamma": 65.46}, "sites": [["C", "2i", 0.0351, 0.3048, 0.3686], ["C", "2i", 0.1763, 0.0929, 0.6705], ["C", "2i", 0.2317, 0.002, 0.8001], ["C", "2i", 0.3499, 0.6325, 0.2581], ["C", "2i", 0.3825, 0.7862, 0.2971], ["C", "2i", 0.4208, 0.7551, 0.4322], ["C", "2i", 0.4372, 0.8607, 0.8077], ["H", "2i", 0.0231, 0.1797, 0.6595], ["H", "2i", 0.136, 0.9379, 0.8316], ["H", "2i", 0.2085, -0.0073, 0.6111], ["H", "2i", 0.2145, 0.1027, 0.8572], ["H", "2i", 0.253, 0.1766, 0.6412], ["H", "2i", 0.2592, 0.9146, 0.2696], ["H", "2i", 0.2338, 0.6086, 0.3038], ["H", "2i", 0.2988, 0.7465, 0.4803], ["H", "2i", 0.4448, 0.8661, 0.4589], ["H", "2i", 0.4517, 0.7515, 0.7596], ["H", "2i", 0.5061, 0.7958, 0.2512], ["H", "2i", 0.4611, 0.0842, 0.2263], ["H", "2i", 0.4807, 0.5084, 0.2696], ["H", "2i", 0.4522, 0.3695, 0.5393], ["O", "2i", 0.0178, 0.4426, 0.8121], ["O", "2i", 0.1134, 0.2439, 0.1506], ["O", "2i", 0.2239, 0.6042, 0.8018], ["Te", "2i", 0.2522, 0.6874, 0.0722], ["Te", "2i", 0.4403, 0.2652, 0.0139], ["S", "2i", 0.0303, 0.6155, 0.7921], ["F", "2i", 0.0338, 0.1426, 0.4013], ["F", "2i", 0.0887, 0.5809, 0.5651], ["F", "2i", 0.2116, 0.2908, 0.3931]], "relaxed_in": "r²SCAN+rVV10", "starting_structure": "a measured one from the Crystallography Open Database"}, "values": {"mean_charges_e": {"C": 0.18, "H": 0.03, "O": -1.4, "Te": 0.52, "S": 3.5, "F": -0.68}, "charges_of_unlike_sites_e": {"C1": 1.8, "C2": -0.01, "C3": 0.04, "C4": -0.31, "C5": 0.04, "C6": -0.02, "C7": -0.3, "H1": 0.01, "H2": 0.02, "H3": 0.02, "H4": 0.02, "H5": 0.01, "H6": 0.03, "H7": 0.07, "H8": 0.02, "H9": 0.01, "H10": 0.07, "H11": 0.0, "H12": 0.07, "H13": 0.09, "H14": 0.02}, "mean_basin_volumes_Å3": {"C": 8.6, "H": 6.5, "O": 17.6, "Te": 32.9, "S": 4.8, "F": 15.2}}, "ground_state": {"method": "r²SCAN+rVV10", "program": "our DFT code", "energy_above_hull_meV_per_atom": 218, "magnetic_order": "none"}, "notes_on_the_results": {"notes": ["The remaining notes are on the crystal's structure and ground state.", "Its volume ends 7% smaller than in the measured structure from which it began. The calculation leaves out thermal and zero-point expansion."]}, "run_times": {"this_property": ["Our DFT code, r²SCAN+rVV10 single point with Bader charges (60 atoms, 75 k-points): 1.9 min on 16 vCPUs (Intel Xeon)."]}}